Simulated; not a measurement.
{"property": "capture of carriers at a defect's level", "host": "4H-SiC", "formula": "SiC", "space_group": "P6_3mc", "defect": "F on a site of C next to P on a site of Si", "symbol": "F_C–P_Si", "level": "(+3/+2)", "lies_on": "the hexagonal site of Si and the quasi-cubic site of C", "series": ["Capture at the levels of F_C–P_Si in 4H-SiC", "Capture at the (+3/+2) level of F_C in 4H-SiC, alone and with a neighbouring defect", "Capture at the (+3/+2) level of P_Si in 4H-SiC, alone and with a neighbouring defect"], "method": "Every value is calculated by DFT, and not measured, in our plane-wave PAW DFT code. Each is under its method's name: the screened hybrid HSE06; DD-r²SCAN, which is r²SCAN with a share of 1/ε∞ = 0.151 of unscreened exact exchange; the middle-range hybrid HISS; or plain r²SCAN, whose gap is too narrow. The cell has 160 sites, on r²SCAN's lattice, with a shifted 2×2×2 k-mesh and smooth cutoffs centred on 510 eV (HSE06 and HISS) and 570 eV (DD-r²SCAN and r²SCAN). Each charge's start came from a search of many sites, shapes and spins in r²SCAN and HSE06, on an earlier build. HSE06 relaxed those starts. To find two states that a downhill path joins, one charge's structure is then given the other charge and relaxed. Each method relaxed both states at those spins, and followed each along the line through the minima, with closed shells kept unpolarised. Lower electronic states were searched for at both minima's structures, and not at the other points. The points take a looser SCF tolerance than the default, which moved a test's energy by under 0.2 meV. Where the carrier leaves its orbital on the defect, the difference of the two curves is extended as a straight line. Levels have Kumagai and Oba's correction (Phys. Rev. B 89, 195205), and count from that method's own band edges. The ions beyond the cell are added, as a second vibration that a point charge displaces, to the relaxation energies, Huang–Rhys factors, light, barriers and cross-sections. Cross-sections follow Alkauskas, Yan and Van de Walle (Phys. Rev. B 90, 075202), on each method's anharmonic curves. All take HSE06's electron–phonon coupling with the bands within 26 meV of the edge, uncorrected for the cell's charge, and a point charge's Sommerfeld factor at HSE06's harmonic mean mass. That analysis is by our own code. There is no spin–orbit coupling, dispersion term, vibrational entropy or narrowing of the gap by vibrations.", "lab_check": {"result": "This kind missed most of the marks that were set before it was compared with measurements. Only its levels passed. The figures are HSE06's, mostly for Si, Ge and GaN, and no gate oxide or silicon nitride was checked.", "levels": "Passed in HSE06 and DD-r²SCAN, and missed in the other two. 55 of 57 were found, and missed by 0.13 eV on average (10% of the gap), and by up to 0.67. DD-r²SCAN's missed by 0.13, HISS's by 0.18 and r²SCAN's by 0.28. Differences within a host missed by 0.14 eV, which is 90% of their mean size, though those over 0.2 eV had the right sign in 93% of pairs. The only three in oxides (Ga₂O₃ and ZnO) were all about 0.4 eV too shallow (34 to 71% of their depth). HSE06's gaps of GaN and AlN are 8% too narrow, and the other hybrids' 5 to 16% too wide. Oxides' gaps may be further off.", "relaxation_energies": "Missed. 20 were too large by 0.17 eV on average (53% of the measured mean), as an offset and not a factor, and the other hybrids' were larger still. In GaN about 0.07 eV of that comes from how the measured ones are defined. Changes within a host were good to 28%, and those over 0.1 eV had the right sign in 96% of pairs. Ten phonon energies were 37% too low, largely as they leave out the ions beyond the cell.", "light": "Missed. All 16 energies were too low, by 0.45 eV on average (17%; DD-r²SCAN's missed by 12% and HISS's by 11%) and by up to 1.3 in ZnO, though changes over 0.2 eV within a host all had the right sign. Ten widths in GaN were within 11% on average, but their order was unreliable.", "cross_sections": "Missed badly. 30 of 44 got a value. The 16 that release under three times their relaxation energy were off by a median factor of 10, and by up to 10⁵. The other 14 were off by a median factor of about 6,000, and by up to 10¹⁰ or more, nearly all too low, as were all 7 at attractive centres.", "barriers": "Missed. The cross-sections' own had a value for only 11, which missed by 0.02 eV on average, or as much as their size. Of the 16 classical barriers on the curves, 8 were under 0.1 eV, and the rest were 0.12 to 2.3 eV. So a high barrier or a small cross-section here doesn't show that the real capture is slow."}, "known_error": "A random sample, of 69 levels of 25 defects, was repeated in HSE06 in a cell about twice as large, at one k-point. In gaps over 2 eV the levels moved by 0.3% of the gap on average, the relaxation energies by 1.5% of their mean and the barriers by 5% of theirs. In narrower gaps those were 1.3%, 7% and 27%, the last mostly in a few cases. Cross-sections typically moved under twofold, but at worst by over 10⁵ (in Ge). By the later, fuller set of those repeats, about one in nine distances between the minima, and one in seven Huang–Rhys factors, moved by 10% or more. Searching 26 crossings in all coordinates changed their barriers by about 20% of their mean, and lowered 5 by over 0.1 eV. In a small cell, VASP's HSE06 repeated 172 sums of the two relaxation energies to 0.3% of their mean in the wider gaps, and to 0.5% in the narrower. In one more it ended in another electronic state, and was 55% higher. A barrier that rests on an extended curve is rough. Searching 61 defects again, with three times the random moves, found a lower state at 7 of their 183 stable charges (4%).", "definitions": "Q is the mass-weighted distance along the straight line from the higher charge's minimum (x = 0) to the lower's (x = 1). A charge's relaxation energy is its energy at the other's structure above its own minimum. Its phonon energy is from the cell's curvature along Q about that minimum, and its Huang–Rhys factor counts the phonons in its relaxation. A barrier on the curves is the least classical energy at which the two states meet, with the carrier at its band's edge. Tunnelling or a crossing off the line can make a real activation energy far lower, and a repulsive centre's field adds to it. Marcus's is (released − λ)²/4λ, for the mean relaxation energy λ, where the two are within twofold. A capture is inverted if it releases more than the final charge's relaxation energy. Light's energies are vertical ones, between the level and that band's edge. They're given where they lie in the gap and both charges keep the carrier on the defect, and don't show that it glows. A width is at half height, for a Gaussian. It takes one vibration along the line for all those in the cell, and so is narrower than they would give wherever soft and stiff ones both take part. A cross-section is for direct capture by many phonons alone, into one final structure, and is the coefficient over √(3kT/m), with the density-of-states mass. It leaves out capture through excited or hydrogen-like states, other vibrations, Auger capture and light, so a real one can be far larger. The carrier is taken to be in its band, though many oxides trap holes by themselves. A host's atom between the sites, with an empty site beside it, has sometimes just swung aside by about 1 Å, with its bonds whole. A small v is a vacancy.", "notes_with_values_in_HSE06_unless_they_name_another_method": ["Some of these results are doubtful; see the notes after them."], "band_gap_eV": {"HSE06": 3.14, "DD-r²SCAN": 3.5, "HISS": 3.68, "r²SCAN": 2.61}, "level_above_valence_band_eV": {"HSE06": 0.26, "DD-r²SCAN": 0.44, "HISS": 0.57, "r²SCAN": -0.07}, "distance_between_the_minima_u½Å": {"HSE06": 1.61, "DD-r²SCAN": 1.6, "HISS": 1.6, "r²SCAN": 1.57}, "longest_move_of_an_atom_Å": {"HSE06": 0.21, "DD-r²SCAN": 0.21, "HISS": 0.21, "r²SCAN": 0.21}, "part_of_each_relaxation_energy_from_ions_beyond_the_cell_eV": 0.09, "states": [{"charge": 3, "net_spin_μB": 1, "structure_in_HSE06": "One F lies 0.48 Å from a 4-fold site of C, with 2 Si at 1.88 Å. One P lies on a 4-fold site of Si, with 3 C at 1.78 to 1.79 Å. Those two atoms are 2.60 Å apart.", "relaxation_energy_eV": {"HSE06": 0.65, "DD-r²SCAN": 0.67, "HISS": 0.73, "r²SCAN": 0.58}, "phonon_energy_meV": {"HSE06": 40, "DD-r²SCAN": 42, "HISS": 44, "r²SCAN": 40}, "Huang_Rhys_factor": {"HSE06": 15.0, "DD-r²SCAN": 15.0, "HISS": 15.0, "r²SCAN": 13.0}}, {"charge": 2, "net_spin_μB": 0, "structure_in_HSE06": "One F lies 0.69 Å from a 4-fold site of C, with 2 Si at 1.83 to 1.85 Å. One P lies on a 4-fold site of Si, with 3 C at 1.84 to 1.87 Å. Those two atoms are 2.62 Å apart.", "relaxation_energy_eV": {"HSE06": 0.57, "DD-r²SCAN": 0.59, "HISS": 0.64, "r²SCAN": 0.53}, "phonon_energy_meV": {"HSE06": 43, "DD-r²SCAN": 44, "HISS": 46, "r²SCAN": 42}, "Huang_Rhys_factor": {"HSE06": 12.0, "DD-r²SCAN": 12.0, "HISS": 13.0, "r²SCAN": 11.0}}], "electron_capture": {"reaction": "F_C–P_Si(+3) + e⁻ → F_C–P_Si(+2)", "centre": "attractive", "energy_released_eV": {"HSE06": 2.88, "DD-r²SCAN": 3.06, "HISS": 3.11, "r²SCAN": 2.68}, "barrier_rests_on_an_extended_curve_in": "HSE06 and r²SCAN", "barrier_on_the_curves_eV": {"HSE06": "over 2.5", "DD-r²SCAN": "not found, as the level stops moving", "HISS": "not found, as the level stops moving", "r²SCAN": "over 2.5"}, "Marcus's_barrier_eV": {"HSE06": 2.09, "DD-r²SCAN": 2.33, "HISS": 2.15, "r²SCAN": 2.01}, "emitted_light_eV": {"HSE06": 2.3, "DD-r²SCAN": 2.47, "HISS": 2.47, "r²SCAN": 2.14}, "its_width_at_0_K_eV": {"HSE06": 0.37, "DD-r²SCAN": 0.38, "HISS": 0.4, "r²SCAN": 0.36}, "doubts_on_the_cross_section": "In HSE06 the capture releases over three times its relaxation energy, where one vibration gives far too little, and other routes usually take over. An attractive centre often captures much faster through its hydrogen-like states.", "direct_multiphonon_cross_section_at_300_K_cm²": {"HSE06": "under 1e-24", "r²SCAN": "under 1e-24"}, "in_HSE06": {"coupling_eV_per_u½Å": 0.12, "coupling_taken_at": "F_C–P_Si(+2)", "Sommerfeld_factor_at_300_K": 28.0}}, "hole_capture": {"reaction": "F_C–P_Si(+2) + h⁺ → F_C–P_Si(+3)", "centre": "repulsive", "energy_released_eV": {"HSE06": 0.26, "DD-r²SCAN": 0.44, "HISS": 0.57, "r²SCAN": -0.07}, "barrier_on_the_curves_eV": {"HSE06": 0.06, "DD-r²SCAN": 0.02, "HISS": 0.01}, "Marcus's_barrier_eV": {"HSE06": 0.05, "DD-r²SCAN": 0.01, "HISS": 0.0, "r²SCAN": 0.18}, "absorbed_light_that_frees_the_carrier_eV": {"HSE06": 0.84, "DD-r²SCAN": 1.03, "HISS": 1.21, "r²SCAN": 0.46}, "doubts_on_the_cross_section": "A point charge overstates the repulsion of so heavy or weakly screened a carrier.", "direct_multiphonon_cross_section_at_300_K_cm²": {"HSE06": 2.4e-20, "DD-r²SCAN": 9.7e-20, "HISS": 1.5e-19, "r²SCAN": 9.5e-23}, "its_range_among_the_hybrids_in_decades": 0.8, "in_HSE06": {"coupling_eV_per_u½Å": 0.036, "coupling_taken_at": "F_C–P_Si(+3)", "Sommerfeld_factor_at_300_K": 2.2e-05, "coefficient_at_300_K_cm³_per_s": 2.1e-13, "cross_section_cm²": {"150 K": 5.9e-22, "450 K": 1.4e-19}, "its_activation_energy_near_300_K_eV": 0.12}}, "agreement_between_methods": {"the_level_lies": {"in the gap's lower half": "HSE06, DD-r²SCAN and HISS", "outside the gap": "r²SCAN"}, "the_lower_barrier_on_the_curves_is": {"the hole's": "HSE06 and r²SCAN"}, "the_electron's_capture_is": {"inverted": "HSE06, DD-r²SCAN, HISS and r²SCAN"}, "the_hole's_capture_is": {"not inverted": "HSE06, DD-r²SCAN, HISS and r²SCAN"}, "range_of_λ_among_the_hybrids_as_percent_of_its_mean": 11}, "atoms_in_HSE06": {"orbital_that_takes_the_carrier": "By Löwdin's projections at x = 0.5 and one k-point, which can make like atoms differ, it has 49% on P1 (mostly p) and 5% on C1 (mostly p), and 3% on the half of the atoms that is furthest from the defect.", "bonds_and_near_distances_that_change_most_Å_from_+3_to_+2": ["C3–P1 1.791 → 1.866", "C2–P1 1.782 → 1.837", "C1–P1 1.781 → 1.835", "Si1–F1 1.878 → 1.826", "Si5–C1 1.922 → 1.876", "Si4–C2 1.919 → 1.874"], "columns": "atom | place at x = 0, in Å from the defect's middle | move to x = 1, in Å | moments at x = 0 and 1, in μB | Bader charges likewise", "nearest_atoms": ["F1 | 0.00 -1.26 -0.31 | -0.01 -0.21 -0.04 | 0.05 0.00 | -0.95 -0.99", "P1 | 0.00 1.26 0.31 | 0.01 -0.18 -0.09 | 0.44 0.00 | 1.97 1.45", "C1 | 1.51 1.91 -0.39 | 0.01 0.03 0.01 | 0.07 0.00 | -2.58 -2.61", "C2 | -1.51 1.90 -0.39 | 0.00 0.02 0.01 | 0.07 0.00 | -2.58 -2.61", "C3 | 0.00 1.04 2.09 | 0.00 0.00 0.00 | 0.06 0.00 | -2.56 -2.55", "Si1 | -1.69 -1.83 0.29 | 0.01 0.00 0.00 | 0.01 0.00 | 2.91 2.91", "Si2 | 1.69 -1.82 0.30 | -0.01 0.00 0.00 | 0.01 0.00 | 2.91 2.90", "Si3 | 0.00 -0.80 -2.77 | 0.00 0.02 0.09 | 0.01 0.00 | 2.82 2.79", "Si4 | -1.54 3.71 0.24 | 0.01 -0.02 -0.01 | 0.03 0.00 | 2.85 2.87", "Si5 | 1.55 3.72 0.24 | 0.00 -0.01 -0.01 | 0.03 0.00 | 2.85 2.87"]}, "curves_in_HSE06": {"columns": "x | Q in u½Å | the cell's energy in eV above its own minimum, of F_C–P_Si(+3) | of F_C–P_Si(+2). Brackets mark a point that the curve leaves out, as one charge's electrons are changing their state there or before it, and a dash one that wasn't obtained.", "points": ["-2.90 | -4.68 | 2.716 | (3.861)", "-2.12 | -3.41 | 1.421 | (2.670)", "-1.18 | -1.91 | 0.521 | 1.639", "-0.51 | -0.82 | 0.117 | 0.958", "0.00 | 0.00 | 0.000 | 0.484", "0.25 | 0.40 | 0.033 | 0.289", "0.50 | 0.81 | 0.137 | 0.135", "0.75 | 1.21 | 0.315 | 0.035", "1.00 | 1.61 | 0.565 | 0.000", "1.50 | 2.42 | (1.239) | 0.157", "1.97 | 3.18 | (1.759) | 0.610", "2.46 | 3.97 | – | 1.399", "2.99 | 4.81 | – | 2.590"]}, "host_crystal": {"primitive_cell_Å": ["3.0779 0.0000 0.0000", "-1.5390 2.6655 0.0000", "0.0000 0.0000 10.0772"], "supercell_matrix": [[0, 4, 0], [2, -1, -1], [-5, -2, 0]], "nearest_image_Å": 12.3, "means_over_directions_in_r²SCAN": {"optical_permittivity": 6.64, "static_permittivity": 10.0, "mean_longitudinal_optical_phonon_meV": 121}, "masses_of_one_band_and_valley_in_HSE06": {"electron": {"density_of_states": 0.35, "harmonic_mean": 0.34}, "hole": {"density_of_states": 1.6, "harmonic_mean": 0.68}}}, "notes_on_the_results": {"notes_with_values_in_HSE06_unless_they_name_another_method": ["In the search for starts this pair at +3 lay above its separated parts at every Fermi level, so there it isn't bound, and would last only while they can't move.", "In DD-r²SCAN and HISS the level stops moving along the line before it reaches the conduction band. An excited state, which an extended curve may follow, or other motions could still take it there, so this doesn't show that electrons are captured slowly.", "In r²SCAN the level lies outside the gap, so one of the two charges would give up its carrier to a band."]}, "run_times": ["HSE06 relaxation and search for lower electronic states in our DFT code, 3 runs (160 atoms): 32 to 41 s each on one H100.", "HSE06 in our DFT code: both charges' relaxations, the points of both curves, and the searches for lower electronic states (160 atoms): 216 s on one H100.", "HSE06 relaxation of the perfect supercell, and band edges in the primitive cell, in our DFT code (160 atoms): 17 s on one H200.", "HSE06 electron–phonon couplings with the band edges in our DFT code (160 atoms): 150 s on one H100.", "DD-r²SCAN in our DFT code: both charges' relaxations, the points of both curves, and the searches for lower electronic states (160 atoms): 279 s on one H100.", "DD-r²SCAN relaxation of the perfect supercell, and band edges in the primitive cell, in our DFT code (160 atoms): 17 s on one H200.", "HISS in our DFT code: both charges' relaxations, the points of both curves, and the searches for lower electronic states (160 atoms): 272 s on one H100.", "HISS relaxation of the perfect supercell, and band edges in the primitive cell, in our DFT code (160 atoms): 24 s on one H200.", "r²SCAN in our DFT code: both charges' relaxations, the points of both curves, and the searches for lower electronic states (160 atoms): 1,743 s on 32 vCPUs (AMD EPYC 9755).", "r²SCAN relaxation of the perfect supercell, and band edges in the primitive cell, in our DFT code (160 atoms): 28 s on 32 vCPUs (AMD EPYC)."]}